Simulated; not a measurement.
{"property": "how strain changes a point defect's energies", "host": "zinc-blende CdTe", "formula": "CdTe", "defect": "Ag on a site of Cd paired with Cl on a site of Te", "symbol": "Ag_Cd–Cl_Te", "method": "Plane-wave PAW DFT, in a supercell of 256 sites with one k-point away from Γ, Gaussian smearing of 0.01 eV and no symmetry, at 0 K and without vibrations, dispersion or spin–orbit coupling. Each charge starts from its own lowest site, structure and spin, which a search of many sites, rebonded shapes and random moves had found in r²SCAN and HSE06, without strain and with an older build. HSE06 relaxed the atoms to 0.005 eV/Å without strain, and to 0.01 at each strain of the series. DD-r²SCAN and r²SCAN each moved the atoms again, without strain. Each method has its own lattice and elastic constants, and its cutoff's middle is 390 eV in HSE06, 450 eV in DD-r²SCAN and 450 eV in r²SCAN. DD-r²SCAN is a dielectric-dependent global hybrid on r²SCAN, whose 13.3% of exact exchange is the inverse of r²SCAN's optical permittivity. Each relaxed cell was searched for lower electronic states. A strained one starts from the unstrained structure and magnetic order, so another form may come lower under strain. Dipoles come from the stress less the perfect supercell's, averaged over the defect's own symmetry.", "known_error": "Against measurements, and as a share of their mean size, HSE06 missed the volumes of 12 dopants in Si, Ge, GaAs and diamond by 20% on average, the pressure shifts of 16 levels in Si, Ge, GaAs and InP by 19%, and the traceless dipoles of 6 defects in Si and diamond by 26%, with every clear sign right. Most of those levels' shifts are largely the band's own. No other host was checked, and so no oxide or nitride.", "definitions": "Strain and stress are positive in tension. The conventional cell's a lies along x and its b in the plane of x and y, and tensors are listed as xx, yy, zz, yz, xz and xy. The elastic dipole is minus the formation energy's slope in the strain, with the atoms' chemical potentials fixed. The relaxation volume is that energy's slope in the pressure, where 1 Å³ is 6.24 meV/GPa. It's the crystal's change of volume at a fixed number of sites. An atom's listed neighbours are only its nearest, and may leave out bonds that are over about a tenth longer. Under biaxial strain the crystal is a film on the named plane with a free face, and under uniaxial stress a bar along the named direction with free sides, both by linear elasticity. Slopes are for the printed orientation under each equivalent plane or direction. The series takes at each sign the one that lowers the energy most, as if the defect could turn.", "notes": [], "host_crystal": {"space_group": "F-43m", "a_b_c_Å": {"HSE06": [6.564, 6.564, 6.564], "DD-r²SCAN": [6.542, 6.542, 6.542], "r²SCAN": [6.557, 6.557, 6.557]}, "volume_per_atom_Å3": {"HSE06": 35.35, "DD-r²SCAN": 34.99, "r²SCAN": 35.25}, "bulk_modulus_GPa": {"HSE06": 40, "DD-r²SCAN": 42, "r²SCAN": 40}, "elastic_constants_in_HSE06_GPa": {"C11": 52, "C12": 33, "C44": 20}, "band_gap_eV": {"HSE06": 1.5, "DD-r²SCAN": 1.83, "r²SCAN": 1.17}, "gap_under_pressure_meV_per_GPa": {"HSE06": 86.0, "DD-r²SCAN": 83.7, "r²SCAN": 79.7}}, "states": [{"charge": 0, "net_spin_μB": 0, "structure_in_HSE06": {"point_group_within_0.04_Å": "3m", "in_words": "One Ag has 3 Te at 2.73 Å, and lies 0.54 Å from a site of Cd, which in the perfect crystal has 4 neighbours at a mean 2.84 Å. One Cl has 3 Cd at 2.76 to 2.77 Å, and lies 0.44 Å from a site of Te, which in the perfect crystal has 4 neighbours at a mean 2.84 Å.", "nearest_atoms_Å": ["Ag -1.10 1.10 -1.10", "Cl 1.10 -1.10 1.10", "Te -2.44 -0.87 -2.44", "Te 0.87 2.44 -2.44", "Te -2.44 2.44 0.87", "Cd -0.78 -2.53 2.54", "Cd 2.53 0.78 2.53", "Cd 2.54 -2.53 -0.78"]}, "Bader_charges_and_volumes_in_HSE06": "Ag +0.17 e and 29.4 Å³; Cl -0.68 e and 36.5 Å³; the perfect host's Cd +0.63 e and 24.9 Å³; the perfect host's Te -0.63 e and 45.7 Å³", "elastic_dipole_eV": {"HSE06": [-0.9, -0.9, -0.9, -0.6, 0.6, -0.6], "DD-r²SCAN": [-1.6, -1.6, -1.6, -0.4, 0.4, -0.4], "r²SCAN": [-1.7, -1.7, -1.7, -0.4, 0.4, -0.4]}, "relaxation_volume_Å3": {"HSE06": -3.8, "DD-r²SCAN": -6.1, "r²SCAN": -6.8}, "slopes_of_the_formation_energy": {"meV_per_%_of_biaxial_strain": {"(0 0 1), (0 1 0), (1 0 0)": {"HSE06": 7, "DD-r²SCAN": 10, "r²SCAN": 11}}, "meV_per_%_of_strain_under_uniaxial_stress": {"[1 1 0], [1 0 -1], [0 1 1]": {"HSE06": 9, "DD-r²SCAN": 10, "r²SCAN": 10}, "[1 -1 0], [0 1 -1], [1 0 1]": {"HSE06": -3, "DD-r²SCAN": 1, "r²SCAN": 1}}}}], "agreement_of_the_methods": "Each of the defect's volumes and slopes has 3 methods. Of the 3 that aren't close to zero, they agree on every sign, and their range is a median 41% of the largest size.", "series_in_HSE06": {"hydrostatic_pressure": {"volume_change_%": [-1.5, 0.0, 1.5], "pressure_GPa": [0.61, 0.0, -0.57], "band_gap_eV": [1.552, 1.501, 1.45], "charge_0": {"change_in_formation_energy_meV": [-18, 0, 11], "mean_distance_from_Ag_to_its_3_nearest_Te_Å": [2.718, 2.729, 2.739], "mean_distance_from_Cl_to_its_3_nearest_Cd_Å": [2.746, 2.763, 2.78]}}, "biaxial_strain_on_(0 0 1)_unless_another_is_named": {"strain_%": [-2.0, -1.0, 0.0, 1.0, 2.0], "stress_GPa": [-0.88, -0.43, 0.0, 0.41, 0.79], "volume_change_per_unit_strain": 0.7, "band_gap_eV": [1.487, 1.497, 1.501, 1.427, 1.356], "charge_0": {"change_in_formation_energy_meV": [-26, -10, 0, 4, 2], "mean_distance_from_Ag_to_its_3_nearest_Te_Å": [2.719, 2.724, 2.729, 2.734, 2.74], "mean_distance_from_Cl_to_its_3_nearest_Cd_Å": [2.748, 2.756, 2.763, 2.771, 2.78]}}, "uniaxial_stress_along_[1 1 0]_unless_another_is_named": {"strain_%": [-1.0, 0.0, 1.0], "stress_GPa": [-0.42, 0.0, 0.41], "volume_change_per_unit_strain": 0.35, "band_gap_eV": [1.472, 1.501, 1.464], "charge_0": {"direction": ["[1 1 0]", null, "[1 -1 0]"], "change_in_formation_energy_meV": [-10, 0, -4], "mean_distance_from_Ag_to_its_3_nearest_Te_Å": [2.724, 2.729, 2.729], "mean_distance_from_Cl_to_its_3_nearest_Cd_Å": [2.755, 2.763, 2.762]}}}, "run_times": ["HSE06 relaxation and search for lower states of the perfect supercell, in the DFT code (256 atoms): 171 s on one H100.", "HSE06 relaxation and search for lower states, in the DFT code (256 atoms): 185 s on one H100.", "HSE06 relaxations and searches for lower states under strain of the perfect supercell, in the DFT code, 4 runs (256 atoms): 313 to 651 s each on one H100.", "HSE06 relaxations and searches for lower states under strain, in the DFT code (256 atoms): 1,365 s on one H100.", "DD-r²SCAN relaxation and search for lower states of the perfect supercell, in the DFT code (256 atoms): 246 s on one H100.", "DD-r²SCAN relaxation and search for lower states, in the DFT code (256 atoms): 282 s on one H100.", "r²SCAN relaxation and search for lower states of the perfect supercell, in the DFT code (256 atoms): 874 s on 32 vCPUs (Intel Xeon).", "r²SCAN relaxation and search for lower states, in the DFT code (256 atoms): 1,659 s on 32 vCPUs (Intel Xeon Platinum 8488C)."]}